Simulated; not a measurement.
{"formula": "Ag2CuPO4", "space_group": "P1", "property": "surface energy and band edges", "of": {"face": "(1 -1 0)", "terminations": ["Ag, with O at 0.24 Å beneath it as cut", "O, with Cu at 0.11 Å beneath it as cut"]}, "method": {"name": "r²SCAN on a slab, with HSE06 for the band edges that are marked so", "program": "dft", "known_error": "We haven't tested such a face's values against measurement."}, "notes": ["The slab's two sides differ, so its energy and stress are their means, and any pair of numbers is in the order of the terminations.", "The slab is bare and stoichiometric. A learned potential (PET-OMat) chose its cut and starting positions, from which r²SCAN relaxed it, with its middle held. A reconstruction may have been missed.", "The remaining notes are on the crystal's structure and ground state.", "r²SCAN binds monovalent Cu in oxides too weakly against divalent Cu and the metal, by about 0.1 eV for each Cu atom in our test against measurement. So it makes Cu₂O unstable against CuO and Cu, though the real one is stable.", "r²SCAN puts Cu's and Ag's filled d levels too high, so such a compound's gap is typically 0.8 to 1.5 eV too narrow, and can close."], "caution": "Some of these results are doubtful; see the notes after them.", "values": {"mean_surface_energy_J_per_m2": 0.49, "ionisation_energy_eV": null, "electron_affinity_eV": null, "mean_tensile_surface_stress_averaged_over_directions_N_per_m": 0.5, "outer_atoms_move_out_from_slab_middle_A": [{"Ag": {"least": -0.44, "greatest": -0.34}}, {"O": -0.1}]}, "structure": {"cell": {"a": 4.943, "b": 4.941, "c": 5.217, "alpha": 63.92, "beta": 63.77, "gamma": 84.57}, "sites": [["Ag", "1a", 0, 0, 0], ["Ag", "1a", 0.2493, 0.817, 0.4754], ["Cu", "1a", 0.3914, 0.6081, 0.032], ["P", "1a", 0.6972, 0.2441, 0.5153], ["O", "1a", 0.0062, 0.4254, 0.3734], ["O", "1a", 0.4409, 0.3694, 0.7192], ["O", "1a", 0.6313, 0.2416, 0.2531], ["O", "1a", 0.7284, 0.9109, 0.7309]], "relaxed_in": "r²SCAN", "starting_structure": "a calculated one from the Alexandria database", "slab": {"atoms": 96, "thickness_A": 20.0, "surface_cell": {"a": 5.22, "b": 11.87, "gamma": 81.7}}}, "ground_state": {"method": "r²SCAN", "program": "dft", "energy_above_hull_meV_per_atom": 67, "magnetic_order": "none"}, "notes_on_the_results": {"notes": ["Once relaxed, the slab seems to have an electric field inside, which tilts its levels from one face to the other. So its levels are unreliable, and aren't given as values.", "Relaxing doubles the face's cell.", "It moves O atoms by up to 2.2 Å, so the values are of a face that has rearranged, and may no longer end as it was cut.", "The slab has a gap of at most 0.2 eV, because its faces have states of their own or charge passes between them. Moments or a larger reconstruction could widen the gap and lower the energy.", "The surface stress isn't converged with thickness: a thinner slab gives 0.2 N/m.", "The cut breaks 13.1 Ag–O (2.31 to 2.51 Å) and 6.5 Cu–O (2.23 to 2.32 Å) bonds per nm², besides 6.5 Ag–O (3.00 to 3.04 Å) contacts, for the two new faces together."]}, "run_times": {"this_property": ["The learned potential PET-OMat, first guess at the structure, which DFT may not use (8 atoms): 14 s on 4 vCPUs (Intel Xeon).", "The learned potential PET-OMat, screening and relaxations of candidate slabs, 4 runs (at most 128 atoms): from 2.0 min (1 face) to 7.4 min (12 faces) on 16 vCPUs (AMD EPYC), summing to 16 min.", "r²SCAN single point, 22 runs: from 14 s (16 atoms, 144 k-points) to 5.0 min (96 atoms, 55 k-points, cell with vacuum) on 16 vCPUs (AMD EPYC), summing to 43 min.", "r²SCAN single point, 2 runs: 21 s (8 atoms, 288 k-points) and 61 s (16 atoms, 198 k-points) on 4 vCPUs (AMD EPYC).", "r²SCAN relaxation in a fixed cell, 9 runs (cell with vacuum): from 56 s (48 atoms, 15 k-points, 7 steps) to 9.7 min (80 atoms, 32 k-points, 14 steps) on 16 vCPUs (AMD EPYC), summing to 27 min.", "r²SCAN single point with band energies, 2 runs (bands at 22 k-points, cell with vacuum): 4.9 min (80 atoms, 66 k-points) and 7.8 min (96 atoms, 55 k-points) on 16 vCPUs (AMD EPYC).", "r²SCAN single point with band energies, 2 runs (8 atoms, bands at 1 k-point): 16 s (175 k-points) and 16 s (180 k-points) on 4 vCPUs (AMD EPYC).", "HSE06 single point with band energies (8 atoms, 175 k-points, bands at 2 k-points): 26 s on 16 vCPUs (AMD EPYC).", "HSE06 single point, 2 runs (cell with vacuum): 3.4 min (48 atoms, 15 k-points) and 4.8 min (64 atoms, 8 k-points) on 16 vCPUs (AMD EPYC).", "Together these used 29 vCPU-hours.", "These runs were for 4 cuts of its faces together."]}}